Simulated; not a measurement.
{"formula": "Ag2Sc2ZrS6", "space_group": "P-31m", "property": "phonon spectrum", "method": {"name": "harmonic phonons by finite displacements in r²SCAN", "program": "The DFT code for the forces and phonopy 4.13 for the interpolation, with our own scripts for the force constants and sums", "known_error": "In our tests of r²SCAN on insulators without moments, the highest optical frequency at Γ, without any longitudinal shift, was typically 1.3% from the measured one (91 crystals) and the entropy at 298 K 1.2% (62), with nine in ten within about 6 and 4%, but one soft polar mode was 30% too low."}, "notes": ["The force constants are from frozen waves at 4 distinct wavevectors, on a superlattice that is at least 12 Å across.", "The LO–TO splitting is from Born charges and ε∞ found by perturbation theory with r²SCAN.", "The optical frequencies at Γ are without the shift of the longitudinal modes.", "The sums over the modes are given whether or not the crystal survives to each temperature, and leave out anharmonicity and thermal expansion.", "An instability between the calculated wavevectors could be missed, as could a weak one to a uniform strain.", "The Debye temperature is that of a Debye spectrum with the same mean frequency, and can lie far from the usual one, which rests on the sound waves.", "The dispersion's lines are in the reciprocal axes of the conventional cell, and run from Γ up to the wave that doubles the primitive cell. A point with * is interpolated, which is least sure for the lowest branches, and can make a real mode imaginary. At ζ = 0 the longitudinal modes have their shift for that direction.", "The remaining notes are on the crystal's structure and ground state.", "r²SCAN puts Cu's and Ag's filled d levels too high, so such a compound's gap is typically 0.6 to 1.1 eV too narrow, and can close."], "values": {"has_imaginary_modes": false, "highest_frequency_cm-1": 376, "optical_frequencies_at_gamma_cm-1": [46, 46, 48, 48, 77, 101, 110, 152, 164, 164, 195, 195, 221, 221, 223, 223, 230, 230, 251, 264, 265, 265, 272, 272, 279, 280, 280, 295, 328, 333], "highest_longitudinal_frequency_at_gamma_cm-1": 372, "frequencies_at_zone_boundary_cm-1": {"A": [26, 26, 36, 36, 48, 48, 80, 90, 94, 117, 157, 167, 167, 193, 193, 211, 211, 222, 222, 226, 226, 245, 245, 255, 266, 273, 286, 286, 293, 293, 294, 328, 376], "M": [33, 36, 41, 48, 68, 68, 90, 99, 110, 130, 130, 131, 167, 170, 187, 214, 218, 220, 222, 227, 243, 247, 250, 266, 268, 275, 283, 285, 293, 316, 322, 338, 339], "L": [33, 34, 36, 54, 81, 83, 88, 108, 112, 128, 129, 131, 167, 168, 187, 212, 216, 221, 223, 225, 239, 245, 259, 266, 269, 273, 279, 297, 305, 308, 310, 320, 335]}, "dispersion_cm-1": {"(ζ, 0, 0)": {"ζ = 0": [0, 0, 0, 46, 48, 48, 49, 77, 101, 110, 152, 164, 179, 195, 195, 221, 223, 223, 230, 230, 251, 264, 265, 265, 272, 272, 279, 280, 280, 295, 328, 333, 344], "ζ = 1/4*": [28, 31, 39, 47, 47, 69, 77, 94, 98, 110, 141, 152, 158, 189, 194, 215, 217, 222, 227, 234, 251, 253, 256, 259, 267, 278, 279, 286, 300, 309, 314, 332, 345], "ζ = 1/2": [33, 36, 41, 48, 68, 68, 90, 99, 110, 130, 130, 131, 167, 170, 187, 214, 218, 220, 222, 227, 243, 247, 250, 266, 268, 275, 283, 285, 293, 316, 322, 338, 339]}, "(ζ, ζ, 0)": {"ζ = 0": [0, 0, 0, 46, 48, 48, 49, 77, 101, 110, 152, 164, 179, 195, 195, 221, 223, 223, 230, 230, 251, 264, 265, 265, 272, 272, 279, 280, 280, 295, 328, 333, 344], "ζ = 1/3*": [30, 39, 39, 47, 74, 74, 91, 109, 109, 121, 121, 133, 180, 180, 180, 209, 216, 216, 227, 233, 233, 234, 253, 266, 266, 277, 277, 284, 284, 307, 340, 340, 343], "ζ = 1/2": [33, 36, 41, 48, 68, 68, 90, 99, 110, 130, 130, 131, 167, 170, 187, 214, 218, 220, 222, 227, 243, 247, 250, 266, 268, 275, 283, 285, 293, 316, 322, 338, 339]}, "(0, 0, ζ)": {"ζ = 0": [0, 0, 0, 46, 46, 48, 48, 77, 101, 120, 152, 164, 164, 195, 195, 221, 221, 223, 223, 230, 230, 252, 264, 265, 265, 272, 272, 279, 280, 280, 295, 333, 372], "ζ = 1/4*": [16, 16, 42, 42, 49, 49, 58, 79, 100, 119, 154, 166, 166, 194, 194, 216, 216, 223, 223, 227, 227, 251, 251, 253, 265, 276, 282, 282, 287, 287, 294, 331, 374], "ζ = 1/2": [26, 26, 36, 36, 48, 48, 80, 90, 94, 117, 157, 167, 167, 193, 193, 211, 211, 222, 222, 226, 226, 245, 245, 255, 266, 273, 286, 286, 293, 293, 294, 328, 376]}}, "density_of_states": {"bin_width_cm-1": 20, "percent_of_modes": [0, 7, 7, 5, 6, 5, 5, 4, 2, 5, 7, 10, 7, 11, 8, 4, 5, 2, 0]}, "mean_frequency_cm-1": 192, "mean_frequency_by_element_cm-1": {"Ag": 57, "Sc": 211, "Zr": 151, "S": 237}, "debye_temperature_of_the_mean_frequency_K": 368, "widest_gap_cm-1": 10, "branch_groups": [{"branches": 15, "range_cm-1": [0, 196], "kinetic_energy_percent": {"Ag": 40, "S": 26, "Sc": 19, "Zr": 16}}, {"branches": 18, "range_cm-1": [206, 376], "kinetic_energy_percent": {"S": 79, "Sc": 18}}], "zero_point_energy_meV_per_atom": 35.6, "vibrational_free_energy_meV_per_atom": {"50 K": 35, "100 K": 31, "200 K": 12, "298 K": -17, "600 K": -148, "1000 K": -381}, "vibrational_entropy_J_per_K_mol_atoms": {"50 K": 4.7, "100 K": 11.6, "200 K": 23.9, "298 K": 32.6, "600 K": 49.3, "1000 K": 61.9}, "isochoric_heat_capacity_J_per_K_mol_atoms": {"50 K": 6.7, "100 K": 13.9, "200 K": 20.8, "298 K": 22.9, "600 K": 24.4, "1000 K": 24.7}, "isochoric_specific_heat_at_298_K_J_per_g_K": 0.428, "mean_on_site_force_constant_N_per_m": {"Ag": 27, "Sc": 135, "Zr": 157, "S": 114}, "rms_displacement_along_one_axis_at_298_K_Å": {"Ag": 0.184, "Sc": 0.092, "Zr": 0.096, "S": 0.094}, "rms_displacement_along_one_axis_at_0_K_Å": {"Ag": 0.058, "Sc": 0.047, "Zr": 0.041, "S": 0.051}, "rms_displacement_by_axis_at_298_K_Å": {"Ag": {"c": 0.112, "perpendicular to c": 0.211}, "Sc": {"c": 0.099, "perpendicular to c": 0.089}, "Zr": {"c": 0.113, "perpendicular to c": 0.087}, "S": {"c": 0.098, "perpendicular to c": 0.091}}}, "structure": {"cell": {"a": 6.403, "c": 6.392}, "sites": [["Ag", "2c", "1/3", "2/3", 0], ["Sc", "2d", "1/3", "2/3", 0.5], ["Zr", "1b", 0, 0, 0.5], ["S", "6k", 0.3311, 0, 0.2726]], "relaxed_in": "r²SCAN", "starting_structure": "a calculated one from the Alexandria database"}, "ground_state": {"method": "r²SCAN", "program": "dft", "energy_above_hull_meV_per_atom": 19, "magnetic_order": "none"}, "notes_on_the_results": {"notes": ["The zone's boundary is listed only where a wave doubles the cell. The softest mode there has 41% of its kinetic energy on S, 22% on Zr, 21% on Sc and 15% on Ag, and moves the atoms mostly perpendicular to c."]}, "run_times": {"this_property": ["r²SCAN single point (11 atoms, 192 k-points): 17 s on 4 vCPUs (AMD EPYC).", "r²SCAN single point, 37 runs: from 12 s (11 atoms, 192 k-points) to 42 s (22 atoms, 96 k-points) on 16 vCPUs (AMD EPYC), summing to 16 min.", "r²SCAN DFPT permittivity and Born charges with their ground state (11 atoms, 5×5×5 k-mesh, further k-points of its own for the field's response): 23 s on 16 vCPUs (AMD EPYC).", "phonopy, phonon spectrum and thermal properties from given force constants (11 atoms): 6 s on 4 vCPUs (Intel Xeon).", "phonopy, phonon density of states from given force constants (11 atoms): 3 s on 4 vCPUs (Intel Xeon).", "phonopy, phonon dispersion from given force constants (11 atoms): 1 s on 4 vCPUs (Intel Xeon).", "Together these used 4.5 vCPU-hours."]}}